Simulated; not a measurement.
{"formula": "Ni14RhAu", "space_group": "Amm2", "property": "magnetic ground state among collinear orders", "method": {"name": "r²SCAN", "program": "dft", "known_error": "On metals of V to Ni other than oxides and halides in our tests, it told rightly whether a magnet has a net moment or is an antiferromagnet in 82 of 96, made strong magnets' net moments 14% too large on average, and gave moments to 13 of 22 that have no magnetic order. Its competing phases and elements may have used any of our builds. Put on one zero, their energies agreed within 0.13 meV per atom in nine of ten, but about one magnetic run in fifty ended in another state."}, "notes": ["The moments are spins alone, and a site's is that within a sphere whose radius is about 0.4 of its atom's shortest bond.", "A label such as Ni1 counts that element's sites, in the structure's order.", "The values with spin–orbit coupling rest on a further run, with no atom moved and the spins started along c. All the others leave it out.", "Moments that are too large can reverse the polarisation's sign, as they do in iron.", "In our tests r²SCAN made most magnetic metals' net moments too large, a few by over half. A weak moment can be several times too large, and even a large one may not be real."], "caution": "Some of these results are doubtful; see the notes after them.", "values": {"magnetic_order": "ferromagnetic", "kind_of_order_is_decided_in_this_method": true, "net_moment_μB_per_formula_unit": 11.15, "magnetisation_T": 0.72, "site_moments_μB": {"Ni1": 0.8, "Ni2": 0.77, "Ni3": 0.9, "Ni4": 0.86, "Ni5": 0.79, "Ni6": 0.74, "Ni7": 0.82, "Rh": 0.65, "Au": 0.11}, "spin_polarisation_at_fermi_level_percent": -68, "with_spin_orbit": {"sizes_of_spin_moments_μB": {"Ni": {"from": 0.75, "to": 0.91}, "Rh": 0.65}, "net_spin_moment_μB_per_formula_unit": 11.31}, "without_it_on_the_same_k_points": {"sizes_of_spin_moments_μB": {"Ni": {"from": 0.76, "to": 0.92}, "Rh": 0.66}, "net_spin_moment_μB_per_formula_unit": 11.34}, "list_of_orders": [{"order": "parallel spins", "energy_meV_per_magnetic_atom": 0}, {"order": "no moments", "energy_meV_per_magnetic_atom": 124}]}, "structure": {"cell": {"a": 8.201, "b": 5.105, "c": 8.67}, "sites": [["Ni", "2a", 0, 0, 0], ["Ni", "2a", 0, 0, 0.5007], ["Ni", "4c", 0.2411, 0, 0.1652], ["Ni", "4c", 0.2459, 0, 0.6674], ["Ni", "4d", 0, 0.2486, 0.7495], ["Ni", "4e", 0.5, 0.2491, 0.5869], ["Ni", "8f", 0.2395, 0.2469, 0.9203], ["Rh", "2b", 0.5, 0, 0.8383], ["Au", "2b", 0.5, 0, 0.3373]], "relaxed_in": "r²SCAN", "starting_structure": "a calculated one from the Alexandria database"}, "ground_state": {"method": "r²SCAN", "program": "dft", "energy_above_hull_meV_per_atom": 75}, "notes_on_the_results": {"notes": ["By their coarse meshes of k-points, the list's energies can be several meV off.", "The polarisation is averaged over about 0.1 eV, and is negative since it favours the minority spin.", "This is the lowest state found from 13 collinear starts. The list's distances and energies, per Ni or Rh atom, are from rougher runs with fewer k-points, on the structure relaxed from parallel spins. With the two compared states relaxed and with the full k-points, the best other state lies 120 meV per Ni or Rh atom higher."]}}